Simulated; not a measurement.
{"formula": "Fr2NbI2Br4", "space_group": "I4/mmm", "property": "refractive index and optical absorption", "method": {"name": "r²SCAN+rVV10 by independent particles, moved to HSE06's gap, without excitons, local fields, phonons or spin–orbit coupling", "program": "dft", "known_error": "Our tests don't cover a spectrum that fails its checks."}, "notes": ["Coordinates of k are in the reciprocal axes of the conventional cell.", "The remaining notes are on the crystal's structure and ground state.", "Nearly all the compounds of Fr from which the hull is built are copies of like elements' compounds, so a missing competing phase is likelier than usual.", "Without a U, the gap in r²SCAN+rVV10 of a compound with moments on an open d shell can be several times too narrow.", "r²SCAN+rVV10 can choose the wrong magnetic order, or give one to a crystal that really has none."], "caution": "Some of these results are doubtful; see the notes after them.", "structure": {"cell": {"a": 7.909, "c": 11.002}, "sites": [["Fr", "4d", 0, 0.5, 0.25], ["Nb", "2a", 0, 0, 0], ["I", "4e", 0, 0, 0.2572], ["Br", "8h", 0.2308, 0.2308, 0]], "relaxed_in": "r²SCAN+rVV10", "starting_structure": "a guess, made by putting other elements into another crystal's structure, with its cell estimated from like compounds, by learned potentials and a fit to DFT's volumes"}, "values": {"refractive_index_at_589_nm": null, "onset_of_direct_absorption_at_1_per_μm_eV": null}, "ground_state": {"method": "r²SCAN+rVV10", "program": "dft", "energy_above_hull_meV_per_atom": 5, "magnetic_order": "ferromagnetic", "kind_of_order_is_decided_in_this_method": false}, "notes_on_the_results": {"notes": ["The unshifted direct gap is under 0.15 eV. The dipoles grow as one over that gap, and a shift doesn't shrink them, so the absorption near the edge can be far too high. So none of the figures in these notes is given as a value.", "Optical spectrum by independent particles, in the DFT code with r²SCAN+rVV10, without excitons, local fields, phonons or spin–orbit coupling. Every transition is moved up by 1.02 eV, which makes the least direct gap 1.15 eV, as in HSE06. The band gap in HSE06 is 1.10 eV, and without phonons nothing is absorbed between the two.", "The transition across r²SCAN+rVV10's least direct gap, at the zone-boundary point k = (0.5, 0.5, 0), is forbidden or nearly so: its Kane energy 2|p|²/m is under 0.01 eV. The first one at that point whose mean Kane energy is 1 eV or more lies 1.71 eV higher.", "Averaged over polarisations, absorption reaches 1 per μm (10⁴ cm⁻¹) at 2.67 eV, which is 1.56 eV above the band gap of 1.10 eV, and 10 per μm at 2.87 eV. At 589 nm (2.10 eV) it is 0.02 per μm. Direct absorption that is under 1 per μm, but can still matter in a thick piece, begins at the least direct gap of 1.15 eV.", "Some polarisation reaches 1 per μm at 1.58 eV, but from 1.76 to 2.55 eV none does, and only at 3.51 eV do they all. So no spread is given. By axis, it is first reached at 2.64 eV across c and 2.73 eV along c. In between, the strongest absorption falls back to 0.00 per μm, at 2.32 eV.", "Up to 8 eV, the mean ε₂, smoothed by 0.1 eV, has 5 peaks, of which the lowest in energy and the most prominent are 0.16 at 1.6 eV, 1.9 at 3.4 eV, 3.2 at 4.3 eV and 3.8 at 5.5 eV.", "With the ions held, the mean permittivity is 4.14 in the static limit, for a long-wave index of 2.04 and a birefringence of 0.110. At 589 nm the mean refractive index is 2.15 (2.11 across c and 2.21 along c), with a birefringence of 0.179. That photon's energy lies above the direct gap, so the index there is the real part of a complex one, and can change fast with the wavelength. The mean index rises by 0.2016 from 656 to 486 nm, for an Abbe number of 5.7, which doesn't count, since the crystal absorbs at or near those wavelengths.", "Sunlight (AM1.5G) offers 44.2 mA/cm² above the band gap of 1.10 eV, of which a film 500 nm thick on a mirror, with no reflection at its front, absorbs 12.3 by direct transitions. With only the radiative loss of a perfect absorber with that gap, the film's efficiency would be 8.8%.", "The shift exceeds the gap that it corrects, so the strength of the absorption near the edge is uncertain. In a magnet one shift for all transitions is crude, and those within an ion's own shell, which colour many such crystals, are missing. Its magnetic order, with its orbitals, has less symmetry than the given structure, and so adds to any difference between polarisations. Domains, or warmth, would average that part out. If p, d or f levels of I form a band edge, spin–orbit coupling mixes them, which can brighten a weak or forbidden transition, though not one that parity forbids, and can shrink the spread between polarisations.", "The order of its spins splits polarisations that the given structure makes alike, so the spread of the onsets is unsure, and the birefringence may owe something to that order.", "The remaining notes are on the crystal's structure and ground state.", "The magnetic order is undecided, since the lowest states are too close to rank with confidence.", "A distortion to a lower symmetry strains the crystal by up to 2.8% and shifts atoms by up to 0.04 Å, which is averaged out in the structure that is given."]}, "run_times": {"this_property": ["HSE06 single point with band energies (9 atoms, 3×3×3 k-mesh, bands at 3 k-points, spin-polarised): 25 s on 32 vCPUs (Intel Xeon).", "r²SCAN+rVV10 single point with independent-particle optics, 2 runs (9 atoms, 5×5×5 k-mesh, spin-polarised): 38 s (1 k-point for the optics, 18 empty bands) and 6.5 min (63 empty bands, k·p interpolation between the k-points) on 16 vCPUs (Intel Xeon).", "Together these used 2.1 vCPU-hours."]}}